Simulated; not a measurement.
{"formula": "AlSb2Se2Cl4", "space_group": "P-1", "property": "electric field gradients and quadrupole couplings", "method": {"name": "r²SCAN+rVV10", "program": "dft", "known_error": "In our tests on 74 crystals, 83 quadrupole couplings of various elements lay typically 10% from the measured ones, and within 25% four times in five, though small ones can be far off."}, "notes": ["The gradients are for atoms at rest. Vzz is the tensor's principal value of largest size. A coupling is the size of eQVzz/h, for the isotope's tabulated quadrupole moment Q (Stone, IAEA, INDC(NDS)-0833, 2021). A site's number counts its element's sites in the structure's order.", "Spin–orbit coupling is left out, which can move the gradients at and beside Sb. In our tests it moved some heavy elements' by next to nothing, and Bi's in Bi₂Se₃ by over half.", "The remaining notes are on the crystal's structure and ground state.", "The gap in r²SCAN+rVV10 is typically 20 to 30% too narrow, by our tests."], "values": {"sites": {"Al1": {"Vzz_1e21_V_per_m2": -0.79, "asymmetry": 0.52, "isotope": "27Al", "quadrupole_coupling_size_MHz": 2.8, "highest_NQR_line_MHz": 0.801}, "Al2": {"Vzz_1e21_V_per_m2": 0.61, "asymmetry": 0.65, "isotope": "27Al", "quadrupole_coupling_size_MHz": 2.15, "highest_NQR_line_MHz": 0.604}, "Sb1": {"Vzz_1e21_V_per_m2": -18.7, "asymmetry": 0.4, "isotope": "121Sb", "quadrupole_coupling_size_MHz": 246, "highest_NQR_line_MHz": 71.7}, "Sb2": {"Vzz_1e21_V_per_m2": -38.8, "asymmetry": 0.47, "isotope": "121Sb", "quadrupole_coupling_size_MHz": 510, "highest_NQR_line_MHz": 147}, "Sb3": {"Vzz_1e21_V_per_m2": -37.0, "asymmetry": 0.5, "isotope": "121Sb", "quadrupole_coupling_size_MHz": 486, "highest_NQR_line_MHz": 139}, "Sb4": {"Vzz_1e21_V_per_m2": -19.9, "asymmetry": 0.07, "isotope": "121Sb", "quadrupole_coupling_size_MHz": 261, "highest_NQR_line_MHz": 78.4}, "Se1": {"Vzz_1e21_V_per_m2": -16.3, "asymmetry": 0.41}, "Se2": {"Vzz_1e21_V_per_m2": -17.5, "asymmetry": 0.5}, "Se3": {"Vzz_1e21_V_per_m2": -15.6, "asymmetry": 0.31}, "Se4": {"Vzz_1e21_V_per_m2": -20.5, "asymmetry": 0.28}, "Cl1": {"Vzz_1e21_V_per_m2": 12.4, "asymmetry": 0.15, "Vzz_axis": "towards a neighbouring Al", "isotope": "35Cl", "quadrupole_coupling_size_MHz": 24.6, "highest_NQR_line_MHz": 12.3}, "Cl2": {"Vzz_1e21_V_per_m2": 10.9, "asymmetry": 0.59, "Vzz_axis": "towards a neighbouring Al", "isotope": "35Cl", "quadrupole_coupling_size_MHz": 21.5, "highest_NQR_line_MHz": 11.4}, "Cl3": {"Vzz_1e21_V_per_m2": 11.3, "asymmetry": 0.36, "Vzz_axis": "towards a neighbouring Al", "isotope": "35Cl", "quadrupole_coupling_size_MHz": 22.3, "highest_NQR_line_MHz": 11.4}, "Cl4": {"Vzz_1e21_V_per_m2": 10.2, "asymmetry": 0.7, "Vzz_axis": "towards a neighbouring Al", "isotope": "35Cl", "quadrupole_coupling_size_MHz": 20.2, "highest_NQR_line_MHz": 10.9}, "Cl5": {"Vzz_1e21_V_per_m2": 10.9, "asymmetry": 0.6, "Vzz_axis": "towards a neighbouring Al", "isotope": "35Cl", "quadrupole_coupling_size_MHz": 21.6, "highest_NQR_line_MHz": 11.4}, "Cl6": {"Vzz_1e21_V_per_m2": 10.6, "asymmetry": 0.35, "Vzz_axis": "towards a neighbouring Al", "isotope": "35Cl", "quadrupole_coupling_size_MHz": 21.0, "highest_NQR_line_MHz": 10.7}, "Cl7": {"Vzz_1e21_V_per_m2": 13.2, "asymmetry": 0.07, "Vzz_axis": "towards a neighbouring Al", "isotope": "35Cl", "quadrupole_coupling_size_MHz": 26.1, "highest_NQR_line_MHz": 13.1}, "Cl8": {"Vzz_1e21_V_per_m2": 9.66, "asymmetry": 0.73, "Vzz_axis": "towards a neighbouring Al", "isotope": "35Cl", "quadrupole_coupling_size_MHz": 19.1, "highest_NQR_line_MHz": 10.4}}}, "structure": {"cell": {"a": 9.108, "b": 11.259, "c": 11.51, "alpha": 68.23, "beta": 78.08, "gamma": 73.24}, "sites": [["Al", "2i", 0.1018, 0.1811, 0.4766], ["Al", "2i", 0.1848, 0.6806, 0.9515], ["Sb", "2i", 0.2895, 0.5609, 0.493], ["Sb", "2i", 0.34, 0.9839, 0.932], ["Sb", "2i", 0.4285, 0.1457, 0.6733], ["Sb", "2i", 0.4315, 0.3723, 0.8394], ["Se", "2i", 0.2288, 0.3482, 0.7214], ["Se", "2i", 0.3518, 0.7844, 0.262], ["Se", "2i", 0.3716, 0.1476, 0.0394], ["Se", "2i", 0.4894, 0.6006, 0.6008], ["Cl", "2i", 0.0095, 0.8376, 0.991], ["Cl", "2i", 0.1151, 0.8262, 0.5619], ["Cl", "2i", 0.1059, 0.3852, 0.4251], ["Cl", "2i", 0.1078, 0.0934, 0.6777], ["Cl", "2i", 0.1044, 0.5806, 0.86], ["Cl", "2i", 0.2736, 0.5416, 0.1223], ["Cl", "2i", 0.3007, 0.0961, 0.3739], ["Cl", "2i", 0.3746, 0.7599, 0.8294]], "relaxed_in": "r²SCAN+rVV10", "starting_structure": "a calculated one from the Materials Project"}, "ground_state": {"method": "r²SCAN+rVV10", "program": "dft", "energy_above_hull_meV_per_atom": 0, "magnetic_order": "none"}, "notes_on_the_results": {"notes": ["By Löwdin's projections, Cl1's p orbital along the axis of Vzz holds 1.70 electrons, and the two across it 1.90 each on average; Cl3's p orbital along the axis of Vzz holds 1.70 electrons, and the two across it 1.90 each on average; Cl7's p orbital along the axis of Vzz holds 1.69 electrons, and the two across it 1.91 each on average. These counts move charge from anions to cations, so they compare only between sites with like neighbours, and to about 0.03 electron. In our tests such counts followed large changes of a gradient, but not always those of about 10%."]}, "run_times": {"this_property": ["r²SCAN+rVV10 single point with electric field gradients (36 atoms, 36 k-points): 43 s on 16 vCPUs (AMD EPYC).", "r²SCAN+rVV10 single point (36 atoms, 36 k-points): 65 s on 16 vCPUs (AMD EPYC).", "Together these used 29 vCPU-minutes."]}}